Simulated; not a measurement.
{"formula": "K4Au6S5", "space_group": "P-62c", "property": "piezoelectric response", "method": {"name": "r²SCAN+rVV10, from the Berry phases and stresses of strained cells, the Born charges and the vibrations at Γ, at 0 K, with the response to a field in r²SCAN", "program": "dft", "known_error": "In our tests of r²SCAN on three crystals like wurtzite, d₃₃ was 2 to 20% from the measured one, and a soft crystal's coefficients, or those whose electrons' and atoms' parts largely cancel, can be much further off."}, "notes": ["The coefficients are the independent ones of one domain, in Voigt's notation, with x along a and y in the plane of a and b. e is for a held strain, and d for a free crystal. Both change sign in the inverted crystal.", "The values leave out spin–orbit coupling.", "The remaining notes are on the crystal's structure and ground state.", "The gap in r²SCAN+rVV10 is typically 20 to 30% too narrow, by our tests.", "With spin–orbit coupling a gap in r²SCAN+rVV10 is usually too narrow, so it needn't be nearer the real one than the gap without."], "caution": "Some of these results are doubtful; see the notes after them.", "values": {"largest_longitudinal_e_C_per_m2": 0.07, "largest_longitudinal_d_pC_per_N": 4.5, "largest_shear_d_pC_per_N": 9.0, "size_of_hydrostatic_d_pC_per_N": 0.0, "largest_longitudinal_g_mV_m_per_N": 71.1, "largest_thickness_coupling_k2_percent": 0.2, "largest_shear_thickness_coupling_k2_percent": 1.0, "largest_clamped_film_e31f_C_per_m2": 0.11, "largest_harvesting_figure_GPa": 0.2, "e_C_per_m2": {"e11": -0.07}, "d_pC_per_N": {"d11": -4.5}, "elastic_constants_GPa": {"C11": 37.2, "C12": 21.4, "C13": 22.0, "C33": 37.6, "C44": 12.2}}, "structure": {"cell": {"a": 9.542, "c": 9.824}, "sites": [["K", "2a", 0, 0, 0], ["K", "6h", 0.0653, 0.4188, 0.25], ["Au", "12i", 0.1636, 0.717, 0.584], ["S", "4f", "1/3", "2/3", 0.0526], ["S", "6h", 0.2538, 0.2261, 0.25]], "relaxed_in": "r²SCAN+rVV10", "starting_structure": "a measured one from the Crystallography Open Database"}, "ground_state": {"method": "r²SCAN+rVV10", "program": "dft", "energy_above_hull_meV_per_atom": 0, "magnetic_order": "none"}, "notes_on_the_results": {"notes": ["The longitudinal e is largest in size along a, at −0.07 C/m². Of that, −0.01 comes from the electrons with the atoms held, and −0.06 from the atoms' shifts, to which the vibration at 344 cm⁻¹ (90% S and 10% Au, by kinetic energy) gives −0.04.", "A plate's most nearly longitudinal thickness vibration has a coupling k² of up to 0.2%, with the plate's normal along a. Along it, the static permittivity with the cell held is 7.1, and the stiffness against stretching is 37 GPa. A shear thickness vibration's k² is up to 1.0%, with the normal along the lattice's [1 −1 0]. Its motion is along (x, y, z) = (0.50, 0.87, 0.00), with an e of 0.07 C/m² in size and a stiffness at zero field of 7.9 GPa. The static permittivity along that normal is 7.1.", "In a film that its substrate holds in the plane, the transverse coefficient e₃₁,f, which is the charge on its faces for a stretch in the plane, is up to 0.11 C/m² in size, with the film's normal along a. With that normal, e₃₁,f is +0.11 C/m² for a stretch along (x, y, z) = (0.00, 1.00, 0.00), against +0.04 for one across that. Of the +0.11, +0.02 comes from the electrons with the atoms held, and +0.09 from the atoms' shifts, to which the vibration at 344 cm⁻¹ (90% S and 10% Au, by kinetic energy) gives +0.06. The harvesting figure e₃₁,f²/ε is up to 0.20 GPa, with the normal along a, where the film's relative permittivity is 7.1.", "In size, the largest longitudinal d is 4.5 pC/N, along a. The largest voltage coefficient g of a plate with electrodes on its faces, which is d over the free crystal's permittivity, both along its normal, is 71.1 mV m/N, along a. The largest shear coefficient of any cut is 9.0 pC/N in size, with the field along the lattice's [1 −1 0], and the shear in a plane that contains the field. The crystal isn't polar, so an equal pressure on all sides gives no polarisation.", "No total e here reaches 0.1 C/m², and two programs' values can differ by 0.02 C/m², so e and the figures that follow from it are rough.", "The remaining notes are on the crystal's structure and ground state.", "Learned potentials relaxed some other structures of this formula and put them higher, and DFT didn't calculate them, so one may still be lower.", "The ground state's band edges weren't searched for again with spin–orbit coupling, so its gap with that may be too wide."]}, "run_times": {"this_property": ["r²SCAN+rVV10 finite-difference Γ-point phonons with their ground state (30 atoms, 3×3×3 k-mesh): 13 s on one H100 GPU.", "r²SCAN DFPT permittivity and Born charges with their ground state (30 atoms, 3×3×3 k-mesh, further k-points of its own for the field's response): 7 s on one H100 GPU.", "r²SCAN+rVV10 single point with Berry-phase polarisation, 3 runs (30 atoms, 4×4×4 k-mesh): 43 s to 1.7 min each on 4 vCPUs (Intel Xeon), summing to 3.6 min.", "r²SCAN+rVV10 single point with Berry-phase polarisation (30 atoms, 4×4×4 k-mesh): 78 s on 16 vCPUs (AMD EPYC).", "r²SCAN+rVV10 single point with Berry-phase polarisation (30 atoms, 4×4×4 k-mesh): 4 s on one H100 GPU.", "Together these used 35 vCPU-minutes and 24 s of an H100."]}}